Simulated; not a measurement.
{"formula": "Th(AsO4)F", "space_group": "C2/m", "property": "Bader charges", "method": {"name": "r²SCAN, with Bader's analysis of the density", "program": "our DFT code", "known_error": "In our tests on over 100 crystals, our DFT code's and VASP's mean charges of an element differed by 0.01 e in the median, and by about 0.3 e at most, in perchlorates, where our DFT code's match a calculation with all the electrons."}, "notes": ["Sites are numbered by element in the order of the structure's list, and are given only where an element's atoms differ by 0.05 e or more.", "A Bader charge is not an oxidation state: in a salt it's usually smaller, and in an alloy it also counts how the atoms share the space.", "Our own script averages the atoms' charges, and gives any maximum of the density on a bond between two like atoms of a non-metal or metalloid to those atoms.", "The values leave out spin–orbit coupling.", "The remaining notes are on the crystal's structure and ground state.", "The gap in r²SCAN is typically 20 to 30% too narrow, by our tests."], "values": {"mean_charges_e": {"Th": 2.97, "As": 2.89, "O": -1.27, "F": -0.78}, "charges_of_unlike_sites_e": {"O1": -1.24, "O2": -1.26, "O3": -1.29}, "mean_basin_volumes_Å3": {"Th": 17.1, "As": 7.9, "O": 16.6, "F": 15.8}}, "structure": {"cell": {"a": 9.457, "b": 7.284, "c": 6.845, "beta": 106.53}, "sites": [["Th", "4i", 0.2185, 0, 0.1325], ["As", "4i", 0.3495, 0, 0.7198], ["O", "4i", 0.2488, 0, 0.4779], ["O", "4i", 0.47, 0, 0.2523], ["O", "8j", 0.1968, 0.3225, 0.1474], ["F", "4i", 0.0218, 0, 0.8296]], "relaxed_in": "r²SCAN", "starting_structure": "a calculated one from the Alexandria database"}, "ground_state": {"method": "r²SCAN", "program": "our DFT code", "energy_above_hull_meV_per_atom": 0, "magnetic_order": "none"}, "notes_on_the_results": {"notes": ["The basins leave out 5% of the cell, where the density is under 0.001 electrons per bohr³."]}, "run_times": {"this_property": ["Our DFT code, r²SCAN single point with Bader charges (14 atoms, 192 k-points): 12 s on 16 vCPUs (Intel Xeon)."]}}